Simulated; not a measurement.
{"step": "CHOH* → HCO* + H*", "face": "CsCl-type RuSi(110)", "about": "Part of a network of reactions for the thermal atomic layer deposition of RuSi on itself. The slab was cut from the crystal at rev-vdW-DF2's lattice (a = 2.931 Å), and is 6.3 Å thick, with its lowest 50% of atoms held and Ru and Si outermost. In rev-vdW-DF2 it had the lowest surface energy of 8 endings of 5 low-index faces that aren't polar, each in its smallest cell, at chemical potentials midway between those of the film's equilibria with its two neighbouring solids. In rev-vdW-DF2's tests of this slab with Cl, CO and an adatom, a finer k-mesh than the energies' moved an energy of adsorption by up to 0.03 eV (1.5%), a wider cell (where the site was the same) by 0.02 eV (1.1%), and more held layers by 0.04 eV (2.2%), where the percentages are of those energies' mean size. The film is taken to be this form of the crystal, though it may grow in another, or be amorphous.", "method": "Plane-wave PAW DFT in our DFT code. rev-vdW-DF2 made the structures and vibrations, from starts that learned potentials proposed, and r²SCAN+rVV10, optB88-vdW and RPBE are single points on those structures. optB88-vdW is close kin to rev-vdW-DF2, so their agreement shows little, and RPBE has no dispersion, so it binds large fragments too weakly. A star marks what is adsorbed. Each fragment is alone in its cell on a clean face, where a film that grows is crowded and rough. Energies are electronic, with no zero-point energy unless they say so. The slab is Ru32Si32, with its lowest 32 atoms held, in a cell of 0.97 nm² by 22.5 Å, with a dipole correction. Its k-mesh is 2×2 shifted for structures and 3×3 for energies, which are extrapolated from a Gaussian smearing of 0.2 eV. Each energy had a search for lower electronic states. rev-vdW-DF2's also tested for a magnet, and the other methods have spin only where it found one. Wavenumbers are with the slab held still, so by the reduced mass the stretch of a bond to one of its atoms is too low, by up to about half where that atom is much the lighter. Reactants and products are each at their lowest found, and apart, from runs that aren't among those timed here. Atoms count as bonded within 1.22 times the sum of their covalent radii plus 0.1 Å, and hollows of different stacking aren't told apart.", "search": "The learned potential PET-MAD began 18 scans and 40 guesses with the bonds half made, and refined the lowest, which it also tried at 24 other places. Another learned potential climbed from 32 copies of the lowest tops. DFT tried 2 of the lowest paths, and a lower one may exist. Moves between sites and conformers are taken to be faster than the step. One calculator jumped between all these structures, which is the likely cause of any warning on its trajectory's energy.", "known_errors": ["Against 15 barriers of small molecules on Ru, Rh, Ir and NiAl, derived from measurements (three are those of functionals that match molecular beams, one of them RPBE), the mean absolute error was 0.41 eV (46% of the mean size) in rev-vdW-DF2, 0.50 (55%) in r²SCAN+rVV10, 0.35 (39%) in optB88-vdW and 0.16 (18%) in RPBE. On average rev-vdW-DF2 put the 7 from the gas 0.56 eV (77%) too low, the 5 splittings on the surface 0.29 eV (31%) too low and the 3 recombinations 0.28 eV (22%) too high. In rev-vdW-DF2, 29 differences between them of over 0.2 eV (0.87 on average) were 58% off, and 86% had the right sign. So rev-vdW-DF2 missed our pass mark (0.2 eV and 25%, with differences under 50% off and 85% right in sign). RPBE met it. Trends between faces are barely tested. No measured case had a halogen, a precursor or a large ligand, or was on Mo or a silicide.", "A random 162 steps were searched again on PET-MAD alone, about three times as hard and from another seed. In rev-vdW-DF2 its top was over 0.1 eV lower (about 14% of a typical barrier) in 24, and that much higher in 11. Only 10 of the lower ones were converged saddles that lead to the products, and those were at most 0.5 eV lower.", "As a test of the program alone, VASP made r²SCAN+rVV10 single points on the same structures for 1099 steps of smaller fragments without spin. Its barriers differed from our DFT code's by a mean 0.004 eV (0.6% of their mean size), and by at most 0.03."], "outcome": "The top is a saddle that was converged on DFT's forces, with a negative curvature along its mode. DFT relaxations from its two sides gave the structures before and after it. Those could stop at 0.05 eV/Å, so either may be a shelf and no true minimum.", "top_above_the_reactants_eV": {"rev-vdW-DF2": 0.55, "r²SCAN+rVV10": 0.67, "optB88-vdW": 0.54, "RPBE": 0.62, "range": "0.13 eV, 22% of their mean size (0.13 eV without RPBE)"}, "reaction_energy_eV": {"rev-vdW-DF2": -0.17, "r²SCAN+rVV10": -0.16, "optB88-vdW": -0.18, "RPBE": -0.03, "range": "0.15 eV, 111% of their mean size (0.02 eV without RPBE)", "signs": "too near zero to tell"}, "rates": {"about": "By transition-state theory, at kT/h over the highest in free energy of the top and the two sides, with no tunnelling, diffusion or count of equivalent paths. Where two fragments meet, a constant is per site, and is to be multiplied by both coverages. The adsorbate's atoms vibrate harmonically on a rigid slab, with imaginary modes and those under 50 cm⁻¹ raised to that, which understates the entropy of what is loosely bound.", "°C": [200, 300, 400], "forward": {"rev-vdW-DF2_zero_point_change_to_the_top_eV": -0.21, "rev-vdW-DF2_prefactor_over_the_top_at_300_°C_per_s": "3.7e+12", "log10_rate_constant_per_s": {"rev-vdW-DF2": [8.9, 9.6, 10.1], "r²SCAN+rVV10": [7.6, 8.5, 9.2], "optB88-vdW": [8.9, 9.6, 10.1], "RPBE": [8.1, 8.9, 9.5], "range": [1.3, 1.1, 0.9], "range_without_RPBE": [1.3, 1.1, 0.9]}}, "backward": {"rev-vdW-DF2_zero_point_change_to_the_top_eV": -0.05, "rev-vdW-DF2_prefactor_over_the_top_at_300_°C_per_s": "8.3e+12", "log10_rate_constant_per_s": {"rev-vdW-DF2": [5.8, 7.0, 7.9], "r²SCAN+rVV10": [4.6, 6.1, 7.1], "optB88-vdW": [5.7, 7.0, 7.9], "RPBE": [6.5, 7.7, 8.5], "range": [1.9, 1.6, 1.4], "range_without_RPBE": [1.2, 0.9, 0.8]}}}, "in_rev-vdW-DF2": {"apart": {"CHOH*": "C to 1 Ru", "HCO*": "C to 1 Ru; O to 1 Ru", "H*": "H to 1 Ru"}, "along_the_path": {"before": {"eV_against_the_top_on_the_structures_mesh": -0.57, "parting_O3–H4_Å": 0.99, "bonded": "C to 1 Ru"}, "top": {"eV_against_the_top_on_the_structures_mesh": 0.0, "parting_O3–H4_Å": 1.48, "bonded": "C to 1 Ru; H to 1 Ru"}, "after": {"eV_against_the_top_on_the_structures_mesh": -0.31, "parting_O3–H4_Å": 2.66, "bonded": "C to 1 Ru; H to 1 Ru"}}, "at_the_top": {"bonds_to_the_slab_Å": {"C1–Ru(s)": [2.05], "H4–Ru(s)": [1.76]}, "own_bonds_Å": {"C1–H2": 1.11, "C1–O3": 1.24}, "bader_charge_e": -0.16, "bader_charges_e": {"C1": 0.67, "H2": 0.06, "O3": -1.03, "H4": 0.14}, "work_function_eV": {"clean": 5.14, "with_it": 5.21}, "d_band_centre_of_the_bonded_atoms_when_clean_eV": -1.33, "largest_move_of_a_slab_atom_Å": 0.14, "wavenumbers_cm-1": "891i 87 186 201 399 546 565 807 1048 1265 1518 2837", "structure_Å": "C1 0.00 0.00 2.03; H2 -0.51 -0.73 2.69; O3 0.63 0.89 2.63; H4 1.23 1.74 1.57; Ru(s) -0.16 -0.23 -0.01; Ru(s) 1.54 2.17 -0.11"}}, "run_times": ["a search for a fragment's poses with the learned potential PET-MAD (68 atoms): 176 s on 16 vCPUs (AMD EPYC).", "a search for a step's saddles with the learned potential PET-MAD (68 atoms): 906 s on 16 vCPUs (AMD EPYC).", "rev-vdW-DF2 search for a saddle and its ends in our DFT code, with the learned potential PET-MAD choosing the steps (68 atoms): 459 s on 16 vCPUs (AMD EPYC).", "rev-vdW-DF2 relaxation of a slab in our DFT code (64 atoms): 22 s on 16 vCPUs (AMD EPYC).", "rev-vdW-DF2 single point on a slab in our DFT code, with a search for lower electronic states, 3 runs (64 to 68 atoms): 13 to 219 s each on 16 vCPUs (AMD EPYC).", "r²SCAN+rVV10 single point on a slab in our DFT code, with a search for lower electronic states, 2 runs (64 to 68 atoms): 57 to 116 s each on 16 vCPUs (AMD EPYC).", "optB88-vdW single point on a slab in our DFT code, with a search for lower electronic states, 2 runs (64 to 68 atoms): 25 to 44 s each on 16 vCPUs (AMD EPYC).", "RPBE single point on a slab in our DFT code, with a search for lower electronic states, 2 runs (64 to 68 atoms): 15 to 35 s each on 16 vCPUs (AMD EPYC).", "searches for saddles and their ends with a learned potential, and not DFT (68 atoms): 10 s on one shared H100.", "rev-vdW-DF2 force constants of an adsorbate by finite differences in our DFT code (68 atoms): 276 s on 16 vCPUs (AMD EPYC)."]}